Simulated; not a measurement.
{"formula": "BaFeN2", "space_group": "Cmce", "property": "refractive index and optical absorption", "method": {"name": "r²SCAN by independent particles, moved to HSE06's gap, without excitons, local fields, phonons or spin–orbit coupling", "program": "dft", "known_error": "We have no test on magnets, and in our tests on 54 other crystals with direct gaps over 1.2 eV, it missed the refractive index measured below the gap by 3% on average."}, "notes": ["HSE06 can open a false gap in a magnetic chalcogenide, pnictide or intermetallic compound of V, Cr, Fe, Co or Ni that is really a metal, or make a real gap far too wide: in one of our tests three times the measured one.", "The onsets share the error of HSE06's gap. In our tests on 44 magnetic insulators of 3d metals, HSE06 missed the measured gap, mostly an edge of absorption, by 0.7 eV on average, and was usually too wide.", "Coordinates of k are in the reciprocal axes of the conventional cell.", "The remaining notes are on the crystal's structure and ground state.", "r²SCAN can choose the wrong magnetic order, or give one to a crystal that really has none."], "caution": "Some of these results are doubtful; see the notes after them.", "structure": {"cell": {"a": 5.784, "b": 11.34, "c": 7.709}, "sites": [["Ba", "8f", 0, 0.1609, 0.0619], ["Fe", "8f", 0, 0.0508, 0.6353], ["N", "8e", 0.25, 0.4002, 0.25], ["N", "8f", 0, 0.1092, 0.4111]], "relaxed_in": "r²SCAN", "starting_structure": "a calculated one, made by putting other elements into a structure from the Materials Project or the Crystallography Open Database and relaxing it with the learned potential PET-OMat"}, "values": {"refractive_index_at_long_wavelengths": 3.26, "electronic_permittivity": 10.6, "refractive_index_at_589_nm": 3.23, "refractive_index_at_589_nm_by_polarisation": {"along a": 3.29, "along b": 3.2, "along c": 3.43}, "birefringence_at_long_wavelengths": 0.865, "birefringence_at_589_nm": 0.222, "abbe_number": null, "onset_of_direct_absorption_at_1_per_μm_eV": 1.76, "onset_above_band_gap_eV": 0.3, "onset_of_direct_absorption_at_10_per_μm_eV": 1.77, "direct_absorption_at_589_nm_per_μm": 36, "efficiency_of_an_ideal_solar_cell_0.5_μm_thick_by_direct_absorption_percent": 22.0}, "ground_state": {"method": "r²SCAN", "program": "dft", "energy_above_hull_meV_per_atom": 0, "magnetic_order": "antiferromagnetic"}, "notes_on_the_results": {"notes": ["Every transition is moved up by 1.15 eV, which makes the least direct gap 1.76 eV, as in HSE06. The band gap in HSE06 is 1.45 eV, and without phonons nothing is absorbed between the two.", "The transition across r²SCAN's least direct gap, at a point near k = (0.46, 0.01, 0.49), is weak: its Kane energy 2|p|²/m is 0.23 eV, as a mean over polarisations (0.28 along a, 0.00 along b and 0.41 along c). No transition at that point up to 3.0 eV higher has a mean Kane energy of 1 eV. But absorption is strong just above that gap, so the transition across the least direct gap doesn't describe the edge.", "Some polarisation reaches 1 per μm at 1.76 eV, and at 1.86 eV all of them do, a spread of 0.10 eV. By axis, it is first reached at 1.76 eV along a, 1.86 eV along b and 1.76 eV along c.", "Up to 9 eV, the mean ε₂, smoothed, has peaks of 15 at 2.0 eV, 11 at 3.0 eV and 6.6 at 7.2 eV.", "Light of 589 nm lies above the direct gap, so the index there is the real part of a complex one, which we haven't tested and which can change fast with the wavelength. The mean index doesn't rise from 656 nm to 486, where it is 5.03 and 3.23, so it has no Abbe number.", "Sunlight (AM1.5G) offers 30.7 mA/cm² above the band gap of 1.45 eV, of which a film 500 nm thick on a mirror, with no reflection at its front, absorbs 20.9 by direct transitions. With only the radiative loss of a perfect absorber with that gap, a film's efficiency would be 22.0%. With so indirect a gap a real film also absorbs with a phonon's help, as silicon does, and could be far more efficient. That is as uncertain as the absorption near the edge.", "The shift exceeds the gap that it corrects, so the strength of the absorption near the edge is uncertain. Where that absorption is strong, the index is uncertain too, even at long wavelengths. In a magnet one shift for all transitions is crude, and those within an ion's own shell, which colour many such crystals, are missing. Its magnetic order, with its orbitals, has less symmetry than the given structure, and so adds to any difference between polarisations. Domains, or warmth, would average that part out.", "The remaining notes are on the crystal's structure and ground state.", "Learned potentials relaxed some other structures of this formula and put them higher, and DFT didn't calculate them, so one may still be lower.", "In its magnetic order, a distortion shifts atoms by up to 0.06 Å, which is averaged out in the structure that is given.", "Without a U, the gap in r²SCAN of a compound with moments on an open d shell can be several times too narrow."]}, "run_times": {"this_property": ["HSE06 single point with band energies (16 atoms, 36 k-points, bands at 9 k-points, spin-polarised): 97 s on 16 vCPUs (AMD EPYC).", "r²SCAN single point with independent-particle optics, 2 runs (16 atoms, 160 k-points, spin-polarised): 81 s (1 k-point for the optics, 62 empty bands) and 14 min (93 empty bands) on 16 vCPUs (AMD EPYC).", "Together these used 4.5 vCPU-hours."]}}